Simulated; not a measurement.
{"formula": "YCo3Ga2", "space_group": "Cmmm", "property": "altermagnetism and spin splitting", "method": {"name": "r²SCAN", "program": "dft", "known_error": "Its classing of a given order agreed with a second analysis for all 137 antiferromagnets in our tests, so it is as sure as the calculated order and structure."}, "notes": ["The remaining notes are on the crystal's structure and ground state.", "r²SCAN puts the magnetic metals Cr, Fe and Co too low in energy beside many of their compounds, so one that has been made can seem unstable, most of all where that element is among its competing phases.", "r²SCAN can give a metal moments that are too large, or that the real one lacks, and can choose the wrong order."], "caution": "The crystal's structure or ground state is in some doubt; see the notes after the results.", "structure": {"cell": {"a": 5.06, "b": 9.373, "c": 3.79}, "sites": [["Y", "2a", 0, 0, 0], ["Co", "2c", 0.5, 0, 0.5], ["Co", "4f", 0.25, 0.25, 0.5], ["Ga", "4i", 0, 0.3365, 0]], "relaxed_in": "r²SCAN", "starting_structure": "a calculated one from the Alexandria database"}, "values": {"is_altermagnet": false, "largest_spin_moment_within_a_sphere_μB": 1.53}, "ground_state": {"method": "r²SCAN", "program": "dft", "energy_above_hull_meV_per_atom": 94, "magnetic_order": "antiferromagnetic"}, "notes_on_the_results": {"notes": ["In the calculated order, spins are parallel out to 2.53 Å, and opposed in all of the Co1–Co2 pairs at 2.66 Å and in all of the Co1–Co1 pairs at 3.79 Å. An element's sites are numbered as they come in the structure. The real crystal's pattern can be another.", "It isn't an altermagnet, since a translation takes one spin's atoms to the other's, which makes the two spins' bands the same at every k-point. None of the orders that were searched is one.", "The remaining notes are on the crystal's structure and ground state.", "The crystal's relaxation began in space group P6/mmm with 6 atoms in the primitive cell, and didn't keep that symmetry.", "Another structure of this formula, one built by analogy with a form of TbCo₃Ga₂, in space group P-62m, lies 40 meV per atom below the crystal.", "Another structure of this formula, a measured one (COD 1524384) in space group P6/mmm, lies 19 meV per atom below the crystal.", "Against the structure on which the magnetic orders were first compared, the lowest one's relaxation strains the crystal by up to 3.8%."]}}